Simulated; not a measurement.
{"formula": "Ba2YSbO6", "space_group": "Fm-3m", "property": "point defect", "of": {"defect": "Y vacancy"}, "method": {"name": "HSE06 supercell at one k-point, with the atoms held where r²SCAN left them after a search in PBEsol, and corrected for its size", "program": "VASP 6.6.1, with our DFT code for the band gap and the permittivities, and pydefect 0.10.1 for the correction", "known_error": "This sort of defect wasn't checked systematically, but donors' levels deeper than 0.1 eV were 0.3 eV from measured ones on average, and anion vacancies' 0.5 eV; it binds localised holes less deeply than our study in r²SCAN, by up to 2 eV in the widest gaps."}, "notes": ["VASP then ran HSE06 on seven of the defect's structures and on the perfect cell, with the atoms held. Those are the states that were stable in r²SCAN or might become so, and the hybrid hasn't tested any other charge. The valence-band top is the perfect cell's highest level, moved by r²SCAN's step from its k-point to the true top, and the gap of 5.7 eV is HSE06's by our DFT code. These values leave out spin–orbit coupling, which hardly changes the ground state's gap.", "At a charge of −1 or above, the vacancy's holes can bond the anions around it in many ways. So further starting structures brought those anions together, or moved one towards the empty site. The most promising new structures, if any, were also relaxed in r²SCAN, and count where it finds them clearly lower. A still lower one isn't ruled out.", "Only the nearest neighbours are listed, so longer bonds may be left out.", "The remaining notes are on the crystal's structure and ground state.", "The gap in r²SCAN is typically 20 to 30% too narrow, by our tests."], "caution": "Some of these results are doubtful; see the notes after them.", "values": {"host_band_gap_eV": 5.72, "stable_charges": null, "transition_levels": [{"charges": "+3/+2", "above_valence_band_eV": 0.41, "below_conduction_band_eV": 5.31}, {"charges": "+2/0", "above_valence_band_eV": 0.98, "below_conduction_band_eV": 4.74}, {"charges": "0/-3", "above_valence_band_eV": null, "below_conduction_band_eV": null}]}, "structure": {"cell": {"a": 8.434}, "sites": [["Ba", "8c", 0.25, 0.25, 0.25], ["Y", "4a", 0, 0, 0], ["Sb", "4b", 0.5, 0.5, 0.5], ["O", "24e", 0.2639, 0, 0]], "relaxed_in": "r²SCAN", "starting_structure": "a calculated one from the Materials Project"}, "ground_state": {"method": "r²SCAN", "program": "our DFT code", "energy_above_hull_meV_per_atom": 0, "magnetic_order": "none"}, "notes_on_the_results": {"notes": ["Charges from +3 to −3 were calculated, in a supercell of 60 atoms whose images lie 10.3 Å apart. There, at one mean-value k-point, away from Γ, VASP relaxed 35 defect structures with PBEsol, and then, with r²SCAN, the best at each charge that the defect held. A relaxation stops, often at its first step in the second functional, once it is predicted to gain under 4 meV more in the first or 8 meV in the second, and that gain is counted. One that runs out of steps may have up to 50 meV left. The size correction (after Kumagai and Oba) uses a static permittivity of 22.", "The study in r²SCAN has these doubts. The closed shell at a charge of −1 came out unstable beside a stable open one, from whose structure it wasn't started. So a lower form or spin of it may have been missed, and its energy and levels aren't settled. By this method a hole also traps itself in the perfect crystal, by 0.37 eV, so no more than the rest of its depth binds it to the defect. The hybrid ran only on its structures, so a level beside a charge of −1 isn't settled here either.", "A hybrid can put a charge's structures and spins in another order than r²SCAN does, and tends to favour bonds between anions. So any other one that r²SCAN had relaxed was to be repeated too, if by r²SCAN's differences of energy it would come within 0.2 eV of being stable in HSE06, or within 0.8 eV where it has more such bonds than r²SCAN's choice. That added one run, at a charge of +1, but that changes none of the stable states.", "As the Fermi level rises through the gap, the defect's charge seems to go from +3 to +2, then 0, then −3. (+3/+2) lies 0.41 eV above the valence-band top and 5.31 eV below the conduction-band bottom. (+2/0) lies 0.98 eV above the valence-band top and 4.74 eV below the conduction-band bottom. It takes more than one electron at once, but there the charge +1 lies 0.06 eV higher, so near that a negative U isn't shown. (0/−3) isn't settled, and came out 1.25 eV above the valence-band top and 4.47 eV below the conduction-band bottom. It takes more than one electron at once (negative U), and there the charge −1 lies 0.60 eV higher and −2 lies 0.33 eV higher.", "At a charge of −3, its 6 nearest O (at first 2.23 Å away) move about 0.1 Å outwards. At a charge of 0, with one unpaired electron and 90% of the atoms' spin on two O, one O atom nearby moves 1.8 Å, and then has 1 O at 1.36 Å. At a charge of +2, with one unpaired electron and 92% of the atoms' spin on three O, one O atom nearby moves 1.8 Å towards the site, and then has 2 O at 1.34 to 1.39 Å. At a charge of +3, one O atom nearby moves 2.3 Å, into the empty site, and then has 2 O at 1.39 to 1.62 Å, while one other O atom moves 1.6 Å, and 4 atoms have between them formed 2 O–O bonds of 1.39 Å.", "At a charge of +1, HSE06 leaves a force of 2.5 eV/Å, net of any in the perfect cell, on an atom of a localised state that misses being stable by 0.06 eV, so that state might gain up to some tenths of an eV by relaxing. With self-interaction taken out, the study in r²SCAN traps a hole 1.26 eV from the valence-band top, at a charge of −2. Methods can differ by half an eV or more on such a carrier, even on one structure.", "Where this defect's charge is +3, +2 or +1, an atom has left its site, or a carrier lies some way off, so the defect has no clear centre. The size correction's point charge is then put at whichever of several places, among the defect's parts, makes the correction largest. One point charge describes so extended a defect only roughly, so those energies and their levels are less sure.", "In the study in r²SCAN, the last hole at a charge of +3 is bound hardly more deeply, if at all, than one that traps itself in the perfect crystal, which gains 0.37 eV with its self-interaction avoided. So it may belong or pass to the host, and that charge may not be stable. HSE06 often makes so wide a gap too narrow, by a few tenths of an eV or, in the widest, by over 2 eV, so levels may lie further from one edge or both than is given, and one just inside the true gap may be missed."]}, "run_times": {"this_property": ["Our DFT code, HSE06 single point with band energies (10 atoms, 4×4×4 k-mesh, bands at 1 k-point): 16 s on 16 vCPUs (AMD EPYC).", "Our DFT code, r²SCAN single point with band energies (10 atoms, 5×5×5 k-mesh, bands at 4 k-points): 8 s on 4 vCPUs (Intel Xeon).", "Our DFT code, r²SCAN DFPT Γ-point phonons, permittivity and Born charges with their ground state (10 atoms, 4×4×4 k-mesh, further k-points of its own for the field's response): 40 s on 4 vCPUs (AMD EPYC).", "pydefect, finite-size charge corrections, 47 runs: 2 to 5 s each on 4 vCPUs, summing to 1.9 min.", "Its runs, timed or not, include those on the perfect crystal, and the semilocal search for the defect's structures."]}}